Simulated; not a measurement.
{"material": "amorphous Al₂₆Ti₈Te₆₆ oxide", "family": "optical oxide films and glasses", "design": {"base": "Te", "second": "Ti", "second_percent": 8, "third": "Al", "third_percent": 26, "fourth": null, "fourth_percent": 0}, "nominal_atomic_percent": {"Al": 9.06, "O": 65.16, "Te": 23.0, "Ti": 2.79}, "method": "One cell of this glass, which learned potentials quenched from the melt and DFT then relaxed. One cell's values scatter about the glass's. Springs kept the hot anions from pairing. So fast a quench leaves more disorder than a real glass has, and the composition may really crystallise or unmix. VASP then calculated the cells in r²SCAN+rVV10 at one k-point, without spin. A cell counts as relaxed if no force is over 0.15 eV/Å. A learned potential proposes how the ions follow a strain or a field, and directions in which it slides are pinned. That can leave one cell's modulus a fifth too high. The moduli are Voigt's averages, an upper bound. Neighbours are counted within 1.32 times the cation's usual distance to its three nearest anions, and their means are over the cations. The mean bond length averages each kind of bond's median. The formation energy is from the elements' crystals and molecules, whose runs had their own cutoff and k-meshes, with no correction. The electrons' responses are plain r²SCAN's. The spectrum is of independent electrons on a finer mesh, with the empty bands raised by HSE06's shift. Tauc's line is fitted where α is 30,000 to 200,000 per cm, and no gap is given where it ends well below the cells' lowest transitions. The index is at 633 nm, from ε∞ in a finite field, with that spectrum's dispersion.", "check_against_measurements": {"summary": "Against measurements on dense films and bulk glasses of oxides and oxynitrides, this method's mean error, and its root-mean-square error in a change, were: density 1% low and 5% (45 cases); Young's modulus 18% low and 21% (29 cases); index 1% high and 3% (34 cases); dielectric constant κ 3% low and 37% (76 cases); Tauc gap 13% low and 23% (31 cases, and 1 with no value). Over amorphous materials of all sorts, they were 1% high and 2% for 50 bond lengths, and 1% high and 13% for 53 coordination numbers. No formation energy or thermal conductivity was compared.", "properties": {"density": {"bar": "met", "least_change_taken_as_resolved": "12%"}, "Young's modulus": {"bar": "missed, with an error in a change of 21% (23% among films), against a bar of 11% and 64% for predicting no change", "least_change_taken_as_resolved": "26%"}, "refractive index": {"bar": "missed, with an error in a change of 4.1% among films, against a bar of 3.5% and 19% for predicting no change", "least_change_taken_as_resolved": "7%"}, "dielectric constant κ": {"bar": "missed, with an error in a change of 37% (45% among films), against a bar of 15% and 90% for predicting no change", "least_change_taken_as_resolved": "57%"}, "Tauc gap": {"bar": "missed, with an error in a change of 23%, against a bar of 9% and 39% for predicting no change", "least_change_taken_as_resolved": "26%"}, "mean bond length": {"bar": "missed, with an error in a change of 2.7% among films, against a bar of 2% and 22% for predicting no change", "least_change_taken_as_resolved": "4%"}, "mean coordination number": {"bar": "missed, with an error in a change of 13% (15% among films), against a bar of 10% and 69% for predicting no change", "least_change_taken_as_resolved": "17%"}}}, "atoms_in_the_cell": {"Al": 10, "O": 67, "Te": 23, "Ti": 3}, "density_g_per_cm3": 4.543, "youngs_modulus_gpa": 46.374, "mean_coordination": 3.889, "mean_bond_length_angstrom": 1.866, "formation_energy_ev_per_atom": -1.795, "static_dielectric_constant": 11.886, "refractive_index": 1.953, "tauc_gap_ev": 3.997, "bulk_modulus_gpa": 29.269, "shear_modulus_gpa": 18.761, "electronic_dielectric_constant": 3.638, "hse06_gap_between_levels_at_gamma_ev": 4.003, "failures": [], "structure_from_the_learned_potential": {"cubic_cell_side_angstrom": 11.594, "positions_angstrom": {"Al": [[5.682, 7.082, 10.489], [2.39, 6.243, 1.981], [9.762, 6.384, 5.755], [7.396, 10.999, 4.833], [8.123, 4.867, 4.366], [10.194, 10.119, 4.492], [1.112, 4.385, 9.039], [11.168, 1.095, 1.73], [11.174, 3.431, 11.384], [6.126, 2.742, 8.412]], "O": [[9.479, 9.922, 2.93], [2.173, 8.779, 8.661], [8.086, 6.733, 4.993], [3.037, 6.58, 5.452], [2.773, 3.759, 9.279], [11.529, 6.57, 6.102], [9.182, 8.476, 10.18], [11.235, 3.822, 9.73], [4.299, 1.169, 6.113], [5.64, 3.279, 10.042], [5.453, 6.284, 7.081], [7.069, 0.648, 3.642], [0.803, 6.371, 2.889], [7.203, 6.94, 9.469], [11.146, 11.099, 6.902], [0.81, 3.957, 7.354], [10.172, 2.057, 6.801], [7.766, 2.754, 7.804], [3.278, 2.402, 3.929], [0.176, 10.785, 4.342], [9.985, 5.5, 4.098], [1.199, 3.916, 0.322], [3.532, 11.138, 9.556], [4.519, 5.818, 9.884], [5.087, 3.591, 7.323], [4.313, 8.723, 6.638], [2.167, 11.197, 7.234], [0.372, 9.093, 1.425], [9.784, 1.059, 2.826], [8.148, 10.84, 10.949], [9.047, 9.768, 7.79], [10.401, 11.149, 0.716], [10.919, 1.72, 0.062], [1.113, 0.299, 1.958], [1.236, 6.131, 9.349], [9.399, 7.103, 7.452], [6.557, 4.415, 5.088], [9.047, 4.725, 6.158], [9.068, 11.21, 5.302], [11.143, 6.479, 0.066], [10.133, 8.633, 5.483], [2.859, 4.61, 2.303], [9.858, 7.489, 2.448], [8.457, 6.349, 0.335], [8.236, 1.899, 10.857], [4.914, 8.228, 9.282], [2.367, 6.69, 0.292], [5.724, 1.034, 8.546], [2.522, 10.28, 0.198], [1.369, 4.535, 4.766], [3.743, 11.456, 2.055], [3.456, 7.371, 2.745], [7.565, 5.277, 2.605], [9.617, 3.915, 0.566], [5.788, 6.198, 0.523], [6.573, 11.242, 6.343], [10.195, 0.346, 9.241], [8.56, 3.138, 4.071], [1.581, 8.31, 4.588], [0.954, 1.777, 5.505], [6.498, 8.596, 11.327], [5.485, 7.163, 4.494], [7.023, 9.346, 4.395], [0.293, 2.69, 2.433], [2.665, 11.256, 4.534], [3.39, 1.61, 11.387], [8.124, 4.53, 9.876]], "Te": [[4.144, 0.777, 4.115], [3.575, 8.209, 4.468], [6.751, 7.944, 5.678], [2.064, 2.968, 1.781], [10.514, 8.646, 7.359], [10.616, 5.786, 2.288], [9.406, 0.236, 7.326], [8.948, 6.46, 10.019], [7.123, 6.862, 1.682], [4.075, 11.523, 11.563], [9.449, 3.596, 7.647], [7.496, 9.408, 9.911], [10.057, 9.272, 1.284], [7.861, 3.634, 11.504], [0.983, 7.32, 10.786], [1.813, 10.589, 8.99], [4.967, 4.811, 5.909], [1.976, 3.302, 6.014], [1.97, 10.272, 2.106], [4.03, 4.144, 10.616], [4.972, 11.436, 7.328], [3.841, 7.443, 7.949], [8.157, 1.921, 2.768]], "Ti": [[1.196, 6.49, 4.881], [9.573, 0.545, 10.871], [1.088, 11.575, 5.649]]}}, "structure_relaxed_by_dft": {"cubic_cell_side_angstrom": 11.734, "positions_angstrom": {"Al": [[5.79, 7.137, 10.572], [2.358, 6.291, 2.056], [9.854, 6.441, 5.819], [7.528, 11.122, 4.944], [8.21, 4.95, 4.389], [10.328, 10.286, 4.589], [1.173, 4.394, 9.189], [11.252, 1.103, 1.757], [11.314, 3.406, 11.483], [6.189, 2.822, 8.441]], "O": [[9.654, 10.062, 3.016], [2.301, 8.878, 8.757], [8.186, 6.826, 5.055], [3.059, 6.683, 5.545], [2.86, 3.813, 9.406], [11.622, 6.661, 6.12], [9.275, 8.522, 10.293], [11.423, 3.777, 9.821], [4.372, 1.112, 6.142], [5.719, 3.361, 10.075], [5.517, 6.362, 7.147], [7.207, 0.663, 3.777], [0.76, 6.456, 2.957], [7.318, 6.921, 9.585], [11.315, 11.331, 7.032], [0.917, 4.043, 7.469], [10.26, 2.126, 6.933], [7.845, 2.874, 7.874], [3.342, 2.377, 3.952], [0.166, 10.971, 4.469], [10.055, 5.587, 4.122], [1.207, 3.887, 0.277], [3.474, 11.337, 9.657], [4.593, 5.879, 10.026], [5.147, 3.664, 7.341], [4.368, 8.827, 6.709], [2.195, 11.257, 7.273], [0.303, 9.244, 1.424], [9.906, 1.136, 2.915], [8.277, 10.93, 11.012], [9.232, 9.909, 7.91], [10.415, 11.313, 0.8], [11.03, 1.702, 0.067], [1.047, 0.279, 2.006], [1.267, 6.134, 9.566], [9.514, 7.212, 7.496], [6.674, 4.538, 5.189], [9.184, 4.773, 6.207], [9.196, 11.355, 5.426], [11.274, 6.552, 0.077], [10.261, 8.8, 5.57], [2.742, 4.629, 2.332], [9.985, 7.587, 2.463], [8.579, 6.39, 0.339], [8.355, 1.906, 10.985], [5.037, 8.278, 9.348], [2.332, 6.791, 0.381], [5.803, 1.105, 8.545], [2.418, 10.464, 0.15], [1.38, 4.624, 4.872], [3.692, 11.545, 2.015], [3.444, 7.358, 2.878], [7.637, 5.381, 2.628], [9.768, 3.916, 0.547], [5.909, 6.279, 0.498], [6.632, 11.308, 6.425], [10.318, 0.376, 9.382], [8.601, 3.206, 4.093], [1.588, 8.39, 4.664], [0.988, 1.851, 5.64], [6.637, 8.661, 11.392], [5.566, 7.296, 4.562], [7.184, 9.462, 4.466], [0.275, 2.713, 2.404], [2.655, 11.413, 4.584], [3.504, 1.619, 11.544], [8.314, 4.538, 10.041]], "Te": [[4.152, 0.745, 4.159], [3.586, 8.271, 4.546], [6.86, 8.054, 5.71], [2.035, 2.98, 1.758], [10.629, 8.734, 7.426], [10.727, 5.891, 2.34], [9.584, 0.26, 7.459], [9.05, 6.512, 10.169], [7.238, 6.934, 1.652], [4.037, 11.622, 11.671], [9.53, 3.679, 7.726], [7.627, 9.496, 10.001], [10.145, 9.427, 1.346], [8.021, 3.638, 11.645], [0.982, 7.359, 10.95], [1.829, 10.665, 9.021], [5.063, 4.915, 5.96], [2.014, 3.389, 6.095], [1.946, 10.42, 2.072], [4.136, 4.193, 10.716], [5.058, 11.586, 7.401], [3.918, 7.557, 8.025], [8.249, 1.922, 2.847]], "Ti": [[1.193, 6.588, 4.944], [9.673, 0.546, 11.011], [1.106, 0.039, 5.735]]}}, "run_times": ["melt and quench on the learned potential PET-MAD-S 1.6 (with VASP's single points, to correct its pressure), 6 runs (98 to 103 atoms): 7,157 to 8,438 s each on 4 vCPUs (AMD EPYC).", "r²SCAN+rVV10 relaxation in VASP, 6 runs (98 to 103 atoms): 414 to 3,698 s each on 16 vCPUs (AMD EPYC, Intel Xeon).", "r²SCAN response to a field in VASP, 4 runs (98 to 103 atoms): 1,820 to 2,872 s each on 16 vCPUs (AMD EPYC).", "r²SCAN+rVV10 force constants in VASP, 4 runs (98 to 103 atoms): 587 to 935 s each on 16 vCPUs (AMD EPYC, Intel Xeon).", "r²SCAN+rVV10 elastic constants in VASP, 6 runs (98 to 103 atoms): 747 to 2,038 s each on 16 vCPUs (AMD EPYC, Intel Xeon).", "HSE06 levels in VASP, 4 runs (98 to 103 atoms): 195 to 260 s each on 16 vCPUs (AMD EPYC).", "r²SCAN optical spectrum in VASP, 4 runs (98 to 103 atoms): 714 to 914 s each on 16 vCPUs (AMD EPYC, Intel Xeon)."]}